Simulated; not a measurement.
{"formula": "La2Pd6Si", "space_group": "P-3m1", "property": "optical response and colour of a metal", "method": {"name": "r²SCAN", "program": "dft", "known_error": "In our tests on 21 metals, its reflectance near 633 nm missed the measured one by 4 percentage points in the median, but by 19 to 28 in copper, TiN and AuAl₂, and in an earlier test by 38 in VN."}, "notes": ["The spectrum is that of independent particles, without local fields or spin–orbit coupling. The free electrons' damping isn't calculated, but taken as 0.1 eV. The transitions between bands are smeared by 0.1 eV, and their lifetimes, which would smooth peaks and dips, are left out.", "A reflectance is a flat surface's at normal incidence, and the colour is that of its mirror reflection in daylight. They and ε are means over polarisations. The film is free-standing and has that mean ε, and the sunlight is AM1.5G. The sphere is far smaller than the wavelength, and a value for a range is a mean over photon energy.", "r²SCAN misplaces the f levels of La, so the transitions from or to them are unreliable.", "The lowest plasmon is taken as the first energy at which ε₁ rises through zero with an ε₂ under 2, or under 5 if that zero is sharp. The strongest peak of energy loss can lie far higher. Over 8 eV ε₁ often grazes zero, so the plasmon can be many eV wide, and another zero could have counted. Its energy hasn't been tested against measurement."], "values": {"unscreened_plasma_energy_of_free_electrons_eV": 3.68, "least_unscreened_plasma_energy_over_polarisations_eV": 2.83, "polarisation_of_plasmon_and_onset": "along c", "lowest_plasmon_eV": 10.83, "interband_onset_eV": null, "reflectance_percent": {"450 nm": 46, "550 nm": 51, "633 nm": 51, "650 nm": 50}, "permittivity_at_633_nm": {"ε1": 5.8, "ε2": 20}, "interband_ε2": {"0.5 eV": 44, "0.75 eV": 30, "1 eV": 18, "1.25 eV": 18, "1.5 eV": 18, "2 eV": 20, "3 eV": 14, "5 eV": 8.3}, "colour_CIELAB": {"L*": 77, "a*": -1, "b*": 5, "C*": 5}, "sunlight_absorbed_by_an_opaque_piece_percent": 46, "daylight_through_a_10_nm_film_percent": 24, "width_of_hyperbolic_range_eV": 0.0, "absorption_of_a_small_sphere_in_water_um2_per_um3": {"400 to 700 nm": 15, "700 to 1350 nm": 5.7}, "mean_interband_ε2_from_800_to_2500_nm": 24}, "structure": {"cell": {"a": 5.77, "c": 5.839}, "sites": [["La", "2d", "1/3", "2/3", 0.1892], ["Pd", "6i", 0.169, 0.831, 0.6984], ["Si", "1a", 0, 0, 0]], "relaxed_in": "r²SCAN", "starting_structure": "a calculated one from the Alexandria database"}, "ground_state": {"method": "r²SCAN", "program": "dft", "energy_above_hull_meV_per_atom": 43, "magnetic_order": "none"}, "notes_on_the_results": {"notes": ["The free electrons' plasma energy is 3.68 eV (2.8 across c and 5.0 along c). The plasmon is given for light polarised along c, where the crystal conducts best. That polarisation's ε₁ first rises through zero at 2.55 eV, but with an ε₂ of 7.8 that is too damped to count as a plasmon. The lowest zero that is sharp, or has little loss, is the plasmon at 10.83 eV.", "For light polarised along c, the ε₂ of the transitions between bands is already over 1 at 0.3 eV, the lowest energy that is looked at, so no onset is given. A clear window, in which it stays under 1 just above the plasmon, is looked for only where the plasmon lies under 5 eV.", "At 633 nm, by axis, ε is 10 + 22i across c and −2.6 + 15i along c.", "The absorption of a small sphere of it in water has no strong, clear peak between 0.5 and 5 eV, but rises to 63 μm² per μm³ by 5 eV. The sphere's plasmon needs ε₁ near −3.5 and a small ε₂.", "From 0.60 eV to 2.54 eV, ε₁ is negative for one polarisation and positive for another, and that is the widest of several such stretches. But to count as hyperbolic it has to be larger in size than ε₂ in both, and no such range is 0.05 eV wide. Within that stretch it comes nearest at 1.20 eV, where ε is 14 + 18i across c and −18 + 18i along c.", "The remaining notes are on the crystal's structure and ground state.", "The crystal lies 43 meV per atom above another structure of this formula, one built by analogy with a form of La₂Pd₆Be, in space group R-3m."]}, "run_times": {"this_property": ["r²SCAN single point with independent-particle optics (9 atoms, 486 k-points, 172 bands, k·p interpolation between the k-points): 3.9 min on 4 vCPUs (Intel Xeon)."]}}